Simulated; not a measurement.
{"formula": "Zr3N4", "space_group": "Pnma", "property": "point defect", "of": {"defect": "interstitial Zr"}, "method": {"name": "r²SCAN supercell at one k-point, searched from several starting structures in PBEsol, relaxed in VASP, given its energies by single points in our DFT code, corrected for its size, and set against HSE06's band edges", "program": "VASP 6.6.1 for the supercells' structures, with our DFT code for their energies, our DFT code for the band edges and the permittivity, and pydefect 0.10.1 for the correction", "known_error": "This sort of defect wasn't checked systematically, but donors' levels deeper than 0.1 eV were 0.4 eV from measured ones on average, and anion vacancies' 0.6 eV; formation energies were 0.5 eV off for Schottky and Frenkel pairs, nearly all in halides, and a like calculation of neutral oxygen vacancies was 0.8 eV off. All those tests but the oxygen vacancies' had VASP's energies for the supercells, and not our DFT code's. The cells weren't relaxed again in our DFT code, which would usually change the energies only slightly."}, "notes": ["Charges from +4 to +2 were calculated, in a supercell of 84 atoms whose images lie 9.8 Å apart. There, at one mean-value k-point, away from Γ, VASP relaxed ten defect structures with PBEsol, and then, with r²SCAN, the best at each charge that the defect held. A relaxation stops, often at its first step in the second functional, once it is predicted to gain under 4 meV more in the first or 8 meV in the second, and that gain is counted. One that runs out of steps may have up to 50 meV left. The size correction (after Kumagai and Oba) uses a static permittivity of 46 to 70 by axis.", "Where Zr has a partly filled d or f shell, its levels are less sure, since r²SCAN misplaces such a shell.", "Only its likeliest places were calculated, so a lower one may have been missed. Only the nearest neighbours are listed, so longer bonds may be left out.", "The remaining notes are on the crystal's structure and ground state.", "The gap in r²SCAN is typically 20 to 30% too narrow, by our tests."], "caution": "Some of these results are doubtful; see the notes after them.", "structure": {"cell": {"a": 9.797, "b": 3.282, "c": 10.817}, "sites": [["Zr", "4c", 0.0691, 0.25, 0.1249], ["Zr", "4c", 0.1069, 0.25, 0.5935], ["Zr", "4c", 0.2308, 0.25, 0.8529], ["N", "4c", 0.006, 0.25, 0.7745], ["N", "4c", 0.2624, 0.25, 0.2151], ["N", "4c", 0.3567, 0.25, 0.4819], ["N", "4c", 0.397, 0.25, 0.9723]], "relaxed_in": "r²SCAN", "starting_structure": "a calculated one from the Materials Project"}, "values": {"host_band_gap_eV": 1.98, "stable_charges": null, "transition_levels": [{"charges": "+4/+3", "above_valence_band_eV": null, "below_conduction_band_eV": null}, {"charges": "+3/+2", "above_valence_band_eV": null, "below_conduction_band_eV": null}, {"charges": "+2/+1", "above_valence_band_eV": null, "below_conduction_band_eV": null}], "formation_energy_with_fermi_level_at_valence_band_top_eV": {"+4": -0.57, "+3": null, "+2": 2.77, "+1": null}, "formation_energy_with_fermi_level_in_mid_gap_eV": null, "growth_for_these_energies": {"chemical_potentials_from_elements_at_0_K_eV": {"Zr": -3.16}, "in_equilibrium_with": ["solid Zr₄N₅ from OQMD"]}, "unpaired_electrons": {"+4": 0, "+3": 1, "+2": 0}}, "ground_state": {"method": "r²SCAN", "program": "our DFT code", "energy_above_hull_meV_per_atom": 0, "magnetic_order": "none"}, "notes_on_the_results": {"notes": ["Aligned by the mean electrostatic potential, HSE06's valence-band top lies 0.42 eV below r²SCAN's, and its conduction-band bottom 0.15 eV above r²SCAN's, whose gap is 1.41 eV with the supercell's settings. Unless it is said below, a deep level stays put while those edges move, so its depth changes by that edge's shift.", "The formation energies and levels are from single points in our DFT code with r²SCAN, at the same k-point, on the structures that VASP relaxed: the perfect cell's and the defect's at charges of +4, +3 and +2, and also as the trapped electron distorts it. The elements' energies are our DFT code's too, as the chemical potentials are. The structures, the spins, the orbitals that decide which states count, the band masses and the relaxation that follows a capture are VASP's. So are r²SCAN's own gap and band edges above.", "The charges' crossing (+4/+2) lies 1.67 eV above the valence-band top. The level (+2/+1) isn't settled: at a charge of +1, its electron might trap itself in so polar a crystal, and no distortion that would trap it was calculated. It isn't known whether the defect can turn negative. At a charge of +2 the electron has a wide orbital made of the band's own states, so that electron's energy is counted from the conduction-band bottom, and moves with it from r²SCAN to HSE06.", "At a charge of +4, it has 7 N at 2.04 to 2.46 Å. At a charge of +2, it has 6 N at 2.13 to 2.59 Å. At a charge of +3 the defect has the localised electron. 33% of its orbital is on one Zr, with 25% in all on two more Zr nearby. The first Zr's 7 bonds to N, of 2.04 to 2.46 Å, change by between −0.03 and +0.06 Å.", "By these energies the crystal can't form from N₂ at 1000 K and 1 bar (−1.03 eV for N), so the growth that needs the least of that gas is taken, whether or not it is the best. From its element at 0 K, whatever else that would form, it costs 3.16 eV less.", "The following capture's numbers are only for information, and aren't settled, since the energy of one of its two charges isn't. At a charge of +3 the defect can capture a hole from the valence-band top, which frees 1.50 eV. The atoms then move, by 1.2 amu^½ Å in mass-weighted distance, and give 0.34 eV to phonons, so the emission peaks at 1.15 eV. Of that relaxation, 0.19 eV is the correction for the cell's size, mostly for the ions' polarisation beyond it. The motion and its forces are only those within the cell. By the forces that set off that motion, the phonons' mean energy is 73 meV, and so the Huang–Rhys factor is 4.7. That makes the band 0.37 eV wide at half its height in the cold, and 0.40 eV at 300 K. The two states' parabolas cross 0.97 eV up, which is the classical barrier to capture without light. Any error in HSE06's gap passes into these energies.", "These further numbers aren't settled. With a calculated band mass of 1.7 free-electron masses, a hydrogen-like model would bind the electron at a charge of +1 by roughly 0.03 eV.", "At a charge of +3 the electron is loosely trapped. In our tests such ones came out up to 1.1 eV deeper than in HSE06, so that charge's energy and levels aren't settled. That charge may be the lowest in mid-gap, so the energy there isn't settled. Whether a charge more negative than +1 is stable isn't known, since that turns on an energy that this method can't give.", "These numbers aren't settled, and are only for information. The charges that came out stable are +4, +3, +2, +1 and 0. With the Fermi level at the valence-band top, the formation energy came out at 0.93 eV at a charge of +3, 4.72 eV or less at +1 and 6.70 eV or less at 0. A bound isn't a run's energy, but that of the next charge with a weakly bound carrier added. A localised carrier's energy is from an orbital of the distorted cell without it, and moves with its band edge from r²SCAN to HSE06. Counted from the valence-band top, the runs put the level (+4/+3) at 1.50 eV and the level (+3/+2) at 1.85 eV. In mid-gap the formation energy came out at 3.40 eV.", "With the Fermi level less than 0.14 eV above the valence-band top its energy is below zero, so it would form until it had pushed the Fermi level back."]}, "run_times": {"this_property": ["Our DFT code, r²SCAN single point, 6 runs: from 14 s (28 atoms, 32 k-points) to 62 s (85 atoms, 1 k-point, spin-polarised, charged cell) on 4 vCPUs, summing to 3.5 min.", "Our DFT code, HSE06 single point with band energies (28 atoms, 48 k-points, bands at 1 k-point): 4.0 min on 16 vCPUs (AMD EPYC).", "Our DFT code, r²SCAN single point with band energies (28 atoms, 81 k-points, bands at 4 k-points): 9 s on 16 vCPUs (AMD EPYC).", "Our DFT code, r²SCAN single point with band energies (28 atoms, 81 k-points, bands at 13 k-points): 37 s on 4 vCPUs (Intel Xeon).", "Our DFT code, r²SCAN DFPT Γ-point phonons, permittivity and Born charges with their ground state (28 atoms, 84 k-points, further k-points of its own for the field's response): 3.0 min on 16 vCPUs (AMD EPYC).", "pydefect, finite-size charge corrections, 19 runs: 2 to 6 s each on 4 vCPUs (AMD EPYC), summing to 62 s.", "Its runs, timed or not, include those on the perfect crystal, and any on an element, but not those behind its hull of competing phases."]}}